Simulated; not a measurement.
{"series": "A free film of polar orthorhombic (Pca2₁) HfO2 with (011) faces, 8 layers of cations thick, with 1 × (OH⁻ added on the polarisation's positive face and H⁺ added on its negative one) in the cell", "what_changes": "the strain", "about": "These values are gathered from the members' own records, and the series may have further members that aren't given here. A pair of members is compared in the methods that have both. The methods disagree on it if two put it in opposite orders, each by more than any stated margin, and it's otherwise too close to tell if one is within that margin. Signs are counted likewise. A percentage is null where the mean size is within the margin. Agreement between methods doesn't show that they're right.", "quantities": [{"quantity": "the mean surface energy of its two faces, against free H2O at 0 K, in J/m²", "methods_and_checks": ["Single points, in VASP unless another code is named, on r²SCAN+rVV10 structures that the learned potential PET-MAD searched, at 0 K with static nuclei. One-shot HSE06 is HSE06's energy and levels on r²SCAN+rVV10's orbitals, without self-consistency. It hasn't been checked against measurements. A search with twice the effort, from another seed, found a lower form, by over 0.02 J/m², in 3 of 34 films with an ending or moved ions that keep their phase. The largest gain was 0.09 J/m², or 8% of their mean surface energy. The records give the forms so found, but a film with no such start may have missed as much."], "members": [{"member": "at -3% biaxial strain", "note": "A film that we count as having left this phase is 0.03 J/m² lower in r²SCAN+rVV10. The bare film that its change counts from is only metastable, 0.83 J/m² over one that has left the phase, in r²SCAN+rVV10.", "r²SCAN+rVV10": 1.433, "r²SCAN": 1.191, "PBEsol": 1.094, "LDA": 1.264, "one-shot HSE06": 1.081, "HSE06": 1.076}, {"member": "at -1.5% biaxial strain", "note": "The bare film that its change counts from is only metastable, 0.59 J/m² over one that has left the phase, in r²SCAN+rVV10.", "r²SCAN+rVV10": 1.458, "r²SCAN": 1.221, "PBEsol": 1.127, "LDA": 1.294, "one-shot HSE06": 1.111, "HSE06": 1.106}, {"member": "at its crystal's own lattice", "note": "The bare film that its change counts from is only metastable, 0.36 J/m² over one that has left the phase, in r²SCAN+rVV10.", "r²SCAN+rVV10": 1.474, "r²SCAN": 1.242, "PBEsol": 1.147, "LDA": 1.307, "one-shot HSE06": 1.133, "HSE06": 1.128}, {"member": "at +1.5% biaxial strain", "note": "The bare film that its change counts from is only metastable, 0.28 J/m² over one that has left the phase, in r²SCAN+rVV10.", "r²SCAN+rVV10": 1.482, "r²SCAN": 1.257, "PBEsol": 1.163, "LDA": 1.319, "one-shot HSE06": 1.153, "HSE06": 1.148}, {"member": "at +3% biaxial strain", "r²SCAN+rVV10": 1.487, "r²SCAN": 1.269, "PBEsol": 1.174, "LDA": 1.324, "one-shot HSE06": 1.169, "HSE06": 1.164}, {"member": "with its lattice free", "r²SCAN+rVV10": 1.428, "r²SCAN": 1.208, "PBEsol": 1.104, "LDA": 1.237, "one-shot HSE06": 1.101, "HSE06": 1.097}], "agreement": {"margin": 0.02, "all methods": {"on_each_member's_sign": {"agree": 6, "disagree": 0}, "on_each_pair's_order": {"agree": 9, "disagree": 1, "too_close_to_tell": 5}}, "r²SCAN against r²SCAN+rVV10": {"on_each_member's_sign": {"agree": 6, "disagree": 0}, "on_each_pair's_order": {"agree": 9, "disagree": 0, "too_close_to_tell": 6}, "mean_difference": -0.229, "mean_absolute_difference_as_percent_of_the_mean_size": 15.7, "mean_absolute_difference_in_changes_between_members_as_percent_of_their_mean_size": 38.9}, "PBEsol against r²SCAN+rVV10": {"on_each_member's_sign": {"agree": 6, "disagree": 0}, "on_each_pair's_order": {"agree": 10, "disagree": 0, "too_close_to_tell": 5}, "mean_difference": -0.325, "mean_absolute_difference_as_percent_of_the_mean_size": 22.3, "mean_absolute_difference_in_changes_between_members_as_percent_of_their_mean_size": 36.9}, "LDA against r²SCAN+rVV10": {"on_each_member's_sign": {"agree": 6, "disagree": 0}, "on_each_pair's_order": {"agree": 10, "disagree": 0, "too_close_to_tell": 5}, "mean_difference": -0.169, "mean_absolute_difference_as_percent_of_the_mean_size": 11.6, "mean_absolute_difference_in_changes_between_members_as_percent_of_their_mean_size": 35.2}, "one-shot HSE06 against r²SCAN+rVV10": {"on_each_member's_sign": {"agree": 6, "disagree": 0}, "on_each_pair's_order": {"agree": 9, "disagree": 0, "too_close_to_tell": 6}, "mean_difference": -0.336, "mean_absolute_difference_as_percent_of_the_mean_size": 23.0, "mean_absolute_difference_in_changes_between_members_as_percent_of_their_mean_size": 52.8}, "HSE06 against r²SCAN+rVV10": {"on_each_member's_sign": {"agree": 6, "disagree": 0}, "on_each_pair's_order": {"agree": 9, "disagree": 0, "too_close_to_tell": 6}, "mean_difference": -0.341, "mean_absolute_difference_as_percent_of_the_mean_size": 23.3, "mean_absolute_difference_in_changes_between_members_as_percent_of_their_mean_size": 53.5}}}, {"quantity": "the film's energy over the compound's usual crystal, against free H2O at 0 K, in meV per cation", "methods_and_checks": ["Single points, in VASP unless another code is named, on r²SCAN+rVV10 structures that the learned potential PET-MAD searched, at 0 K with static nuclei. One-shot HSE06 is HSE06's energy and levels on r²SCAN+rVV10's orbitals, without self-consistency. It hasn't been checked against measurements. A search with twice the effort, from another seed, found a lower form, by over 0.02 J/m², in 3 of 34 films with an ending or moved ions that keep their phase. The largest gain was 0.09 J/m², or 8% of their mean surface energy. The records give the forms so found, but a film with no such start may have missed as much."], "members": [{"member": "at -3% biaxial strain", "note": "A film that we count as having left this phase is 0.03 J/m² lower in r²SCAN+rVV10. The bare film that its change counts from is only metastable, 0.83 J/m² over one that has left the phase, in r²SCAN+rVV10.", "r²SCAN+rVV10": 516.1, "r²SCAN": 478.3, "PBEsol": 434.4, "LDA": 432.6, "one-shot HSE06": 450.4, "HSE06": 449.2}, {"member": "at -1.5% biaxial strain", "note": "The bare film that its change counts from is only metastable, 0.59 J/m² over one that has left the phase, in r²SCAN+rVV10.", "r²SCAN+rVV10": 474.5, "r²SCAN": 430.4, "PBEsol": 395.5, "LDA": 412.3, "one-shot HSE06": 405.5, "HSE06": 404.5}, {"member": "at its crystal's own lattice", "note": "The bare film that its change counts from is only metastable, 0.36 J/m² over one that has left the phase, in r²SCAN+rVV10.", "r²SCAN+rVV10": 471.8, "r²SCAN": 421.6, "PBEsol": 392.3, "LDA": 427.3, "one-shot HSE06": 400.0, "HSE06": 399.2}, {"member": "at +1.5% biaxial strain", "note": "The bare film that its change counts from is only metastable, 0.28 J/m² over one that has left the phase, in r²SCAN+rVV10.", "r²SCAN+rVV10": 505.6, "r²SCAN": 448.9, "PBEsol": 424.1, "LDA": 478.5, "one-shot HSE06": 431.2, "HSE06": 430.5}, {"member": "at +3% biaxial strain", "r²SCAN+rVV10": 571.0, "r²SCAN": 507.5, "PBEsol": 485.7, "LDA": 559.3, "one-shot HSE06": 491.4, "HSE06": 490.6}, {"member": "with its lattice free", "r²SCAN+rVV10": 458.5, "r²SCAN": 411.7, "PBEsol": 380.0, "LDA": 406.9, "one-shot HSE06": 390.9, "HSE06": 390.2}], "agreement": {"margin": 3.0, "all methods": {"on_each_member's_sign": {"agree": 6, "disagree": 0}, "on_each_pair's_order": {"agree": 13, "disagree": 2}}, "r²SCAN against r²SCAN+rVV10": {"on_each_member's_sign": {"agree": 6, "disagree": 0}, "on_each_pair's_order": {"agree": 14, "disagree": 0, "too_close_to_tell": 1}, "mean_difference": -49.9, "mean_absolute_difference_as_percent_of_the_mean_size": 10.0, "mean_absolute_difference_in_changes_between_members_as_percent_of_their_mean_size": 23.4}, "PBEsol against r²SCAN+rVV10": {"on_each_member's_sign": {"agree": 6, "disagree": 0}, "on_each_pair's_order": {"agree": 14, "disagree": 0, "too_close_to_tell": 1}, "mean_difference": -80.9, "mean_absolute_difference_as_percent_of_the_mean_size": 16.2, "mean_absolute_difference_in_changes_between_members_as_percent_of_their_mean_size": 6.1}, "LDA against r²SCAN+rVV10": {"on_each_member's_sign": {"agree": 6, "disagree": 0}, "on_each_pair's_order": {"agree": 13, "disagree": 1, "too_close_to_tell": 1}, "mean_difference": -46.8, "mean_absolute_difference_as_percent_of_the_mean_size": 9.4, "mean_absolute_difference_in_changes_between_members_as_percent_of_their_mean_size": 64.9}, "one-shot HSE06 against r²SCAN+rVV10": {"on_each_member's_sign": {"agree": 6, "disagree": 0}, "on_each_pair's_order": {"agree": 14, "disagree": 0, "too_close_to_tell": 1}, "mean_difference": -71.4, "mean_absolute_difference_as_percent_of_the_mean_size": 14.3, "mean_absolute_difference_in_changes_between_members_as_percent_of_their_mean_size": 12.8}, "HSE06 against r²SCAN+rVV10": {"on_each_member's_sign": {"agree": 6, "disagree": 0}, "on_each_pair's_order": {"agree": 14, "disagree": 0, "too_close_to_tell": 1}, "mean_difference": -72.2, "mean_absolute_difference_as_percent_of_the_mean_size": 14.5, "mean_absolute_difference_in_changes_between_members_as_percent_of_their_mean_size": 12.5}}}, {"quantity": "the film's gap, in eV", "methods_and_checks": ["Single points, in VASP unless another code is named, on r²SCAN+rVV10 structures that the learned potential PET-MAD searched, at 0 K with static nuclei. One-shot HSE06 is HSE06's energy and levels on r²SCAN+rVV10's orbitals, without self-consistency. The crystals' ionisation energies in HSE06, one-shot or self-consistent, against 9 from photoemission on oxides and GaN: 7% off on average (our mark is 10%), and 3 are too large in size; the changes between them are 71% off (mark 50%), and 24 of 27 go the right way. This missed our marks. A search with twice the effort, from another seed, found a lower form, by over 0.02 J/m², in 3 of 34 films with an ending or moved ions that keep their phase. The largest gain was 0.09 J/m², or 8% of their mean surface energy. The records give the forms so found, but a film with no such start may have missed as much. With hydrogen on the faces, the levels depend on which of several nearly tied arrangements is lowest. In 33 of our first 94 watered films with several forms, those within 0.1 eV of each other differed by over 0.5 eV in the vacuum's step, and by up to 1.9 eV, or 30% of an ionisation energy. One-shot gaps are wider than self-consistent ones by 10% in TiO2, 32% in CeO2, and within 5% of them in our other compounds that had both."], "members": [{"member": "at -3% biaxial strain", "note": "A film that we count as having left this phase is 0.03 J/m² lower in r²SCAN+rVV10. The bare film that its change counts from is only metastable, 0.83 J/m² over one that has left the phase, in r²SCAN+rVV10.", "r²SCAN+rVV10": 4.33, "one-shot HSE06": 5.55, "HSE06": 5.44}, {"member": "at -1.5% biaxial strain", "note": "The bare film that its change counts from is only metastable, 0.59 J/m² over one that has left the phase, in r²SCAN+rVV10.", "r²SCAN+rVV10": 4.27, "one-shot HSE06": 5.42, "HSE06": 5.18}, {"member": "at its crystal's own lattice", "note": "The bare film that its change counts from is only metastable, 0.36 J/m² over one that has left the phase, in r²SCAN+rVV10.", "r²SCAN+rVV10": 4.07, "one-shot HSE06": 5.16, "HSE06": 4.92}, {"member": "at +1.5% biaxial strain", "note": "The bare film that its change counts from is only metastable, 0.28 J/m² over one that has left the phase, in r²SCAN+rVV10.", "r²SCAN+rVV10": 3.9, "one-shot HSE06": 4.94, "HSE06": 4.69}, {"member": "at +3% biaxial strain", "r²SCAN+rVV10": 3.68, "one-shot HSE06": 4.69, "HSE06": 4.44}, {"member": "with its lattice free", "r²SCAN+rVV10": 4.44, "one-shot HSE06": 5.64, "HSE06": 5.37}], "agreement": {"margin": 0.05, "all methods": {"on_each_member's_sign": {"agree": 6, "disagree": 0}, "on_each_pair's_order": {"agree": 14, "disagree": 1}}, "one-shot HSE06 against r²SCAN+rVV10": {"on_each_member's_sign": {"agree": 6, "disagree": 0}, "on_each_pair's_order": {"agree": 15, "disagree": 0}, "mean_difference": 1.12, "mean_absolute_difference_as_percent_of_the_mean_size": 27.2, "mean_absolute_difference_in_changes_between_members_as_percent_of_their_mean_size": 30.1}, "HSE06 against r²SCAN+rVV10": {"on_each_member's_sign": {"agree": 6, "disagree": 0}, "on_each_pair's_order": {"agree": 14, "disagree": 1}, "mean_difference": 0.892, "mean_absolute_difference_as_percent_of_the_mean_size": 21.7, "mean_absolute_difference_in_changes_between_members_as_percent_of_their_mean_size": 42.2}}}, {"quantity": "the crystal's ionisation energy through the film's faces, as their mean, in eV", "methods_and_checks": ["Single points, in VASP unless another code is named, on r²SCAN+rVV10 structures that the learned potential PET-MAD searched, at 0 K with static nuclei. One-shot HSE06 is HSE06's energy and levels on r²SCAN+rVV10's orbitals, without self-consistency. The crystals' ionisation energies in HSE06, one-shot or self-consistent, against 9 from photoemission on oxides and GaN: 7% off on average (our mark is 10%), and 3 are too large in size; the changes between them are 71% off (mark 50%), and 24 of 27 go the right way. This missed our marks. A search with twice the effort, from another seed, found a lower form, by over 0.02 J/m², in 3 of 34 films with an ending or moved ions that keep their phase. The largest gain was 0.09 J/m², or 8% of their mean surface energy. The records give the forms so found, but a film with no such start may have missed as much. With hydrogen on the faces, the levels depend on which of several nearly tied arrangements is lowest. In 33 of our first 94 watered films with several forms, those within 0.1 eV of each other differed by over 0.5 eV in the vacuum's step, and by up to 1.9 eV, or 30% of an ionisation energy. One-shot gaps are wider than self-consistent ones by 10% in TiO2, 32% in CeO2, and within 5% of them in our other compounds that had both."], "members": [{"member": "at -3% biaxial strain", "note": "A film that we count as having left this phase is 0.03 J/m² lower in r²SCAN+rVV10. The bare film that its change counts from is only metastable, 0.83 J/m² over one that has left the phase, in r²SCAN+rVV10.", "r²SCAN+rVV10": 6.86, "one-shot HSE06": 7.6, "HSE06": 7.6}, {"member": "at -1.5% biaxial strain", "note": "The bare film that its change counts from is only metastable, 0.59 J/m² over one that has left the phase, in r²SCAN+rVV10.", "r²SCAN+rVV10": 6.85, "one-shot HSE06": 7.6, "HSE06": 7.59}, {"member": "at its crystal's own lattice", "note": "The bare film that its change counts from is only metastable, 0.36 J/m² over one that has left the phase, in r²SCAN+rVV10.", "r²SCAN+rVV10": 6.84, "one-shot HSE06": 7.59, "HSE06": 7.59}, {"member": "at +1.5% biaxial strain", "note": "The bare film that its change counts from is only metastable, 0.28 J/m² over one that has left the phase, in r²SCAN+rVV10.", "r²SCAN+rVV10": 6.76, "one-shot HSE06": 7.52, "HSE06": 7.5}, {"member": "at +3% biaxial strain", "r²SCAN+rVV10": 6.68, "one-shot HSE06": 7.43, "HSE06": 7.42}, {"member": "with its lattice free", "r²SCAN+rVV10": 6.87, "one-shot HSE06": 7.63, "HSE06": 7.62}], "agreement": {"margin": 0.05, "all methods": {"on_each_member's_sign": {"agree": 6, "disagree": 0}, "on_each_pair's_order": {"agree": 9, "disagree": 0, "too_close_to_tell": 6}}, "one-shot HSE06 against r²SCAN+rVV10": {"on_each_member's_sign": {"agree": 6, "disagree": 0}, "on_each_pair's_order": {"agree": 9, "disagree": 0, "too_close_to_tell": 6}, "mean_difference": 0.752, "mean_absolute_difference_as_percent_of_the_mean_size": 11.0, "mean_absolute_difference_in_changes_between_members_as_percent_of_their_mean_size": 10.3}, "HSE06 against r²SCAN+rVV10": {"on_each_member's_sign": {"agree": 6, "disagree": 0}, "on_each_pair's_order": {"agree": 9, "disagree": 0, "too_close_to_tell": 6}, "mean_difference": 0.743, "mean_absolute_difference_as_percent_of_the_mean_size": 10.9, "mean_absolute_difference_in_changes_between_members_as_percent_of_their_mean_size": 6.3}}}, {"quantity": "the energy of the change from the bare film, against free H2O at 0 K, in eV for each pair of charges", "methods_and_checks": ["Single points, in VASP unless another code is named, on r²SCAN+rVV10 structures that the learned potential PET-MAD searched, at 0 K with static nuclei. One-shot HSE06 is HSE06's energy and levels on r²SCAN+rVV10's orbitals, without self-consistency. It hasn't been checked against measurements. A search with twice the effort, from another seed, found a lower form, by over 0.02 J/m², in 3 of 34 films with an ending or moved ions that keep their phase. The largest gain was 0.09 J/m², or 8% of their mean surface energy. The records give the forms so found, but a film with no such start may have missed as much."], "members": [{"member": "at -3% biaxial strain", "note": "A film that we count as having left this phase is 0.03 J/m² lower in r²SCAN+rVV10. The bare film that its change counts from is only metastable, 0.83 J/m² over one that has left the phase, in r²SCAN+rVV10.", "r²SCAN+rVV10": -4.661, "r²SCAN": -4.463, "PBEsol": -4.357, "LDA": -4.972, "one-shot HSE06": -4.231, "HSE06": -4.215}, {"member": "at -1.5% biaxial strain", "note": "The bare film that its change counts from is only metastable, 0.59 J/m² over one that has left the phase, in r²SCAN+rVV10.", "r²SCAN+rVV10": -3.958, "r²SCAN": -3.775, "PBEsol": -3.636, "LDA": -4.059, "one-shot HSE06": -3.525, "HSE06": -3.512}, {"member": "at its crystal's own lattice", "note": "The bare film that its change counts from is only metastable, 0.36 J/m² over one that has left the phase, in r²SCAN+rVV10.", "r²SCAN+rVV10": -3.163, "r²SCAN": -2.995, "PBEsol": -2.81, "LDA": -3.119, "one-shot HSE06": -2.773, "HSE06": -2.761}, {"member": "at +1.5% biaxial strain", "note": "The bare film that its change counts from is only metastable, 0.28 J/m² over one that has left the phase, in r²SCAN+rVV10.", "r²SCAN+rVV10": -2.883, "r²SCAN": -2.703, "PBEsol": -2.541, "LDA": -2.837, "one-shot HSE06": -2.448, "HSE06": -2.435}], "agreement": {"margin": 0.03, "all methods": {"on_each_member's_sign": {"agree": 4, "disagree": 0}, "on_each_pair's_order": {"agree": 6, "disagree": 0}}, "r²SCAN against r²SCAN+rVV10": {"on_each_member's_sign": {"agree": 4, "disagree": 0}, "on_each_pair's_order": {"agree": 6, "disagree": 0}, "mean_difference": 0.182, "mean_absolute_difference_as_percent_of_the_mean_size": 5.0, "mean_absolute_difference_in_changes_between_members_as_percent_of_their_mean_size": 1.5}, "PBEsol against r²SCAN+rVV10": {"on_each_member's_sign": {"agree": 4, "disagree": 0}, "on_each_pair's_order": {"agree": 6, "disagree": 0}, "mean_difference": 0.33, "mean_absolute_difference_as_percent_of_the_mean_size": 9.0, "mean_absolute_difference_in_changes_between_members_as_percent_of_their_mean_size": 2.7}, "LDA against r²SCAN+rVV10": {"on_each_member's_sign": {"agree": 4, "disagree": 0}, "on_each_pair's_order": {"agree": 6, "disagree": 0}, "mean_difference": -0.0805, "mean_absolute_difference_as_percent_of_the_mean_size": 3.4, "mean_absolute_difference_in_changes_between_members_as_percent_of_their_mean_size": 19.8}, "one-shot HSE06 against r²SCAN+rVV10": {"on_each_member's_sign": {"agree": 4, "disagree": 0}, "on_each_pair's_order": {"agree": 6, "disagree": 0}, "mean_difference": 0.422, "mean_absolute_difference_as_percent_of_the_mean_size": 11.5, "mean_absolute_difference_in_changes_between_members_as_percent_of_their_mean_size": 2.3}, "HSE06 against r²SCAN+rVV10": {"on_each_member's_sign": {"agree": 4, "disagree": 0}, "on_each_pair's_order": {"agree": 6, "disagree": 0}, "mean_difference": 0.435, "mean_absolute_difference_as_percent_of_the_mean_size": 11.9, "mean_absolute_difference_in_changes_between_members_as_percent_of_their_mean_size": 2.3}}}, {"quantity": "the mean surface stress, in N/m", "methods_and_checks": ["Single points, in VASP unless another code is named, on r²SCAN+rVV10 structures that the learned potential PET-MAD searched, at 0 K with static nuclei. One-shot HSE06 is HSE06's energy and levels on r²SCAN+rVV10's orbitals, without self-consistency. It hasn't been checked against measurements. A search with twice the effort, from another seed, found a lower form, by over 0.02 J/m², in 3 of 34 films with an ending or moved ions that keep their phase. The largest gain was 0.09 J/m², or 8% of their mean surface energy. The records give the forms so found, but a film with no such start may have missed as much."], "members": [{"member": "at -3% biaxial strain", "note": "A film that we count as having left this phase is 0.03 J/m² lower in r²SCAN+rVV10. The bare film that its change counts from is only metastable, 0.83 J/m² over one that has left the phase, in r²SCAN+rVV10.", "r²SCAN+rVV10": 2.43}, {"member": "at -1.5% biaxial strain", "note": "The bare film that its change counts from is only metastable, 0.59 J/m² over one that has left the phase, in r²SCAN+rVV10.", "r²SCAN+rVV10": 2.21}, {"member": "at its crystal's own lattice", "note": "The bare film that its change counts from is only metastable, 0.36 J/m² over one that has left the phase, in r²SCAN+rVV10.", "r²SCAN+rVV10": 1.89}, {"member": "at +1.5% biaxial strain", "note": "The bare film that its change counts from is only metastable, 0.28 J/m² over one that has left the phase, in r²SCAN+rVV10.", "r²SCAN+rVV10": 1.7}, {"member": "at +3% biaxial strain", "r²SCAN+rVV10": 1.63}]}, {"quantity": "the vacuum's level beside the polarisation's negative face, over that beside its positive one, in eV", "methods_and_checks": ["Single points, in VASP unless another code is named, on r²SCAN+rVV10 structures that the learned potential PET-MAD searched, at 0 K with static nuclei. One-shot HSE06 is HSE06's energy and levels on r²SCAN+rVV10's orbitals, without self-consistency. It hasn't been checked against measurements. A search with twice the effort, from another seed, found a lower form, by over 0.02 J/m², in 3 of 34 films with an ending or moved ions that keep their phase. The largest gain was 0.09 J/m², or 8% of their mean surface energy. The records give the forms so found, but a film with no such start may have missed as much. With hydrogen on the faces, the levels depend on which of several nearly tied arrangements is lowest. In 33 of our first 94 watered films with several forms, those within 0.1 eV of each other differed by over 0.5 eV in the vacuum's step, and by up to 1.9 eV, or 30% of an ionisation energy."], "members": [{"member": "at -3% biaxial strain", "note": "A film that we count as having left this phase is 0.03 J/m² lower in r²SCAN+rVV10. The bare film that its change counts from is only metastable, 0.83 J/m² over one that has left the phase, in r²SCAN+rVV10.", "r²SCAN+rVV10": -0.67, "r²SCAN": -0.69, "PBEsol": -0.57, "LDA": -0.5}, {"member": "at -1.5% biaxial strain", "note": "The bare film that its change counts from is only metastable, 0.59 J/m² over one that has left the phase, in r²SCAN+rVV10.", "r²SCAN+rVV10": -0.95, "r²SCAN": -0.97, "PBEsol": -0.83, "LDA": -0.76}, {"member": "at its crystal's own lattice", "note": "The bare film that its change counts from is only metastable, 0.36 J/m² over one that has left the phase, in r²SCAN+rVV10.", "r²SCAN+rVV10": -1.31, "r²SCAN": -1.33, "PBEsol": -1.17, "LDA": -1.11}, {"member": "at +1.5% biaxial strain", "note": "The bare film that its change counts from is only metastable, 0.28 J/m² over one that has left the phase, in r²SCAN+rVV10.", "r²SCAN+rVV10": -1.56, "r²SCAN": -1.58, "PBEsol": -1.41, "LDA": -1.35}, {"member": "at +3% biaxial strain", "r²SCAN+rVV10": -1.8, "r²SCAN": -1.81, "PBEsol": -1.64, "LDA": -1.58}, {"member": "with its lattice free", "r²SCAN+rVV10": -1.02, "r²SCAN": -1.03, "PBEsol": -0.9, "LDA": -0.84}], "agreement": {"margin": 0.05, "all methods": {"on_each_member's_sign": {"agree": 6, "disagree": 0}, "on_each_pair's_order": {"agree": 15, "disagree": 0}}, "r²SCAN against r²SCAN+rVV10": {"on_each_member's_sign": {"agree": 6, "disagree": 0}, "on_each_pair's_order": {"agree": 15, "disagree": 0}, "mean_difference": -0.0167, "mean_absolute_difference_as_percent_of_the_mean_size": 1.4, "mean_absolute_difference_in_changes_between_members_as_percent_of_their_mean_size": 1.0}, "PBEsol against r²SCAN+rVV10": {"on_each_member's_sign": {"agree": 6, "disagree": 0}, "on_each_pair's_order": {"agree": 15, "disagree": 0}, "mean_difference": 0.132, "mean_absolute_difference_as_percent_of_the_mean_size": 10.8, "mean_absolute_difference_in_changes_between_members_as_percent_of_their_mean_size": 5.3}, "LDA against r²SCAN+rVV10": {"on_each_member's_sign": {"agree": 6, "disagree": 0}, "on_each_pair's_order": {"agree": 15, "disagree": 0}, "mean_difference": 0.195, "mean_absolute_difference_as_percent_of_the_mean_size": 16.0, "mean_absolute_difference_in_changes_between_members_as_percent_of_their_mean_size": 4.5}}}, {"quantity": "the polar shift in the film's middle, as a percentage of the crystal's", "methods_and_checks": ["Single points, in VASP unless another code is named, on r²SCAN+rVV10 structures that the learned potential PET-MAD searched, at 0 K with static nuclei. One-shot HSE06 is HSE06's energy and levels on r²SCAN+rVV10's orbitals, without self-consistency. It hasn't been checked against measurements. A search with twice the effort, from another seed, found a lower form, by over 0.02 J/m², in 3 of 34 films with an ending or moved ions that keep their phase. The largest gain was 0.09 J/m², or 8% of their mean surface energy. The records give the forms so found, but a film with no such start may have missed as much. With hydrogen on the faces, the levels depend on which of several nearly tied arrangements is lowest. In 33 of our first 94 watered films with several forms, those within 0.1 eV of each other differed by over 0.5 eV in the vacuum's step, and by up to 1.9 eV, or 30% of an ionisation energy."], "members": [{"member": "at -3% biaxial strain", "note": "A film that we count as having left this phase is 0.03 J/m² lower in r²SCAN+rVV10. The bare film that its change counts from is only metastable, 0.83 J/m² over one that has left the phase, in r²SCAN+rVV10.", "r²SCAN+rVV10": 103.0}, {"member": "at -1.5% biaxial strain", "note": "The bare film that its change counts from is only metastable, 0.59 J/m² over one that has left the phase, in r²SCAN+rVV10.", "r²SCAN+rVV10": 104.0}, {"member": "at its crystal's own lattice", "note": "The bare film that its change counts from is only metastable, 0.36 J/m² over one that has left the phase, in r²SCAN+rVV10.", "r²SCAN+rVV10": 106.0}, {"member": "at +1.5% biaxial strain", "note": "The bare film that its change counts from is only metastable, 0.28 J/m² over one that has left the phase, in r²SCAN+rVV10.", "r²SCAN+rVV10": 108.0}, {"member": "at +3% biaxial strain", "r²SCAN+rVV10": 111.0}, {"member": "with its lattice free", "r²SCAN+rVV10": 111.0}]}]}